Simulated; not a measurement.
{"material": "amorphous Nb₀.₈Zr₀.₂O₂.₄ on monolayer WSe₂", "family": "amorphous insulators on monolayer channels", "design": {"channel": "WSe2", "host": "Nb", "guest": "Zr", "share": 0.2, "nitrogen": 0}, "what": "band alignment of amorphous Nb₀.₈Zr₀.₂O₂.₄ and monolayer WSe₂, as the mean of 16 stacks", "method": "A stack is periodic, with one perfect trigonal prismatic sheet of 12 formula units between the two faces of a film of the insulator. The film was melted and quenched alone by the learned potential PET-MAD, with every mass set to 25 u, and four hydrogens on each face, which extra anions balance (two H₂O in an oxide). Restraints kept it within 21 Å, the anions apart, and each hydrogen on an anion near its face. That potential, with D3's dispersion, laid the sheet on the film and set the stack's height. Then r²SCAN+rVV10 relaxed its atoms for up to about eight steps at Γ, and r²SCAN at one other k-point lined up the sheet and the film's middle by the potentials at their atoms. The insulator's edges are medians over 6 cells of the glass alone, which PET-MAD quenched and r²SCAN relaxed. They are from PBE0 with 1/ε∞ of exact exchange, in one snapshot of PET-MAD's zero-point and 300 K vibrations. The sheet is cut from the 2H crystal, as r²SCAN+rVV10 relaxes that. Its edges are the free sheet's in HSE06, each moved as spin–orbit coupling moves r²SCAN's. The code is our DFT code, but for the crystal, the spin–orbit shifts and the glass's ε∞, which are VASP's. VASP is version 6.6.1, in our patched build r9 for the channel, and our patched build r10 for the permittivity. Stacks and cells of the glass are tested by their structures, with limits of our own, and those that fail are left out of the means. A stack fails if its film flew apart in the melt, if its film is polarised, if it holds a molecule of N₂, or if it partly crystallised. A cell of the glass fails for either of the last two reasons, and also counts as partly crystallised if neighbouring cations' bond-order vectors q₆ overlap by over 0.5 on average. One with a bond between two anions is also run in r²SCAN on 2×2×2 k-points, and fails unless it has a gap of at least 0.5 eV there. Any that fail several tests are counted under only one. The method's own check against measurements was made without these tests. A film counts as polarised if its ions' formal charges, such as −2 for O, add up to a dipole of over 15 e Å, or if its potential varies by over 1 eV with depth. That potential is r²SCAN's at the atoms, less the bulk glass's, averaged over each of six layers 3 Å deep, and without the part that the two surfaces share in the median of this design's films. In 1 of the 6 cells of the glass that count, the relaxation stopped with a force of over 0.1 eV/Å left. The largest is 0.46 eV/Å. In 1 of the 6 cells of the glass that count, the conduction edge passes over a different number of empty levels in the snapshot than at rest, so its shift with the vibrations is partly a change of level. PET-MAD gives forces in two ways, as the gradient of its energy and by a quicker direct prediction, which needn't agree with it. The glass alone was quenched with the gradient. The stacks, and the glasses in the method's own check against measurements, were quenched with the direct forces. The optical permittivity is from r²SCAN in VASP.", "check_against_measurements": {"summary": "This method failed its check, against 20 barriers for holes by photoemission on MoS₂ and WS₂ of one or more layers. A change of insulator was 1.31 eV off (root mean square), where 0.5 was allowed and predicting no change gives 1.28. The values were 1.0 eV off, and the worst, one each of TiO₂ and ZnO, 2.5 eV. Three changes of channel on silica were 0.95 eV off, against 0.57. Six conduction edges by internal photoemission were from 0.4 eV too low to 1.4 eV too high. These figures are from before hydrogen was tethered to the anions in the melt. The channel's gap, which the barrier for electrons subtracts, is unchecked, as are the density, the permittivity and the bonds.", "properties": {}}, "caveats": ["A stack has a gap if r²SCAN gives it over 0.3 eV at its one k-point. The others are averaged in, and the mean is unsound if they are the majority.", "By our own rule, a cell is partly crystallised if its cations' strongest Bragg peak is over half a perfect crystal's. Glassy ones have 0.15 to 0.4 of it, and some lie between.", "The hybrid's gaps of these glasses can miss those of real films by about 2 eV either way. Silica's is 9.9 eV against a measured 8.9 (Afanas'ev and Stesmans, 2000).", "The quick quench leaves defects in some films, such as molecules of water, or silicon with under four anions."], "caution": "Some of these results are doubtful; see the notes after them.", "percent_of_stacks_with_a_gap": 93.75, "channel_gap_ev": 1.763, "values": {"electron_barrier_ev": -0.352, "hole_barrier_ev": 3.707, "insulator_gap_ev": 5.118, "density_g_cm3": 3.976, "optical_permittivity": 4.074}, "standard_errors_of_sampling": {"electron_barrier_ev": 0.109, "hole_barrier_ev": 0.113, "insulator_gap_ev": 0.097, "density_g_cm3": 0.055, "optical_permittivity": 0.07}, "standard_deviation_between_stacks_ev": 0.38, "with_the_glass_edges_from": {"r2scan": {"electron_barrier_ev": -1.005, "hole_barrier_ev": 2.813}, "hse06": {"electron_barrier_ev": -0.663, "hole_barrier_ev": 3.504}, "dielectric_dependent_pbe0_at_rest": {"electron_barrier_ev": -0.307, "hole_barrier_ev": 3.866}}, "tests_of_the_structures": {"stacks": {"calculated": 16, "passed": 16}, "cells_of_the_glass": {"calculated": 6, "passed": 6}}, "estimate_for_four_sheets": {"how": "No such stack was calculated. Four free sheets' edges are placed by the potentials at their outermost sheet's atoms, in the monolayer's line-up. They are from a 6×6 k-mesh, which can widen the gap by about 0.1 eV.", "electron_barrier_ev": -0.236, "hole_barrier_ev": 3.764, "channel_gap_ev": 1.59}, "definitions": "The barrier for holes is the channel's valence edge less the insulator's, and that for electrons is the insulator's conduction edge less the channel's. By our own rule, the glass's valence edge passes over one filled level for every 20 anions, which in oxides usually puts it 0.2 to 0.7 eV under the highest, and with nitrogen can put it further. Its conduction edge passes over up to as many empty levels that are spread over fewer than ten atoms.", "notes_on_the_results": {"caveats": ["The barriers rest on the dipoles of the film's faces, which the potential and the assumed amount of hydrogen set, and the standard errors leave that out. The potential feels no long-range field, and nothing keeps a film unpolarised. So a stack's barriers are for the film's middle, between faces whose own can differ by up to 1 eV in the stacks that count. An insulator that is grown on a sheet may meet it quite differently, and its screening of the sheet's gap isn't included."]}, "run_times": ["r²SCAN and HSE06 on the channel in our DFT code, 2 runs (3 to 12 atoms): 24 to 45 s each on 16 vCPUs (AMD EPYC, Intel Xeon).", "melt and quench of the film with PET-MAD, 16 runs (131 atoms): 1,866 to 2,802 s each on 4 vCPUs (AMD EPYC).", "relaxation of the sheet on the film with PET-MAD and D3, 16 runs (167 atoms): 266 to 1,051 s each on 4 vCPUs (AMD EPYC).", "r²SCAN+rVV10 relaxation of the stack in our DFT code, 16 runs (167 atoms): 84 to 233 s each on 16 vCPUs (AMD EPYC, Intel Xeon).", "melt, quench and vibrations of the glass with PET-MAD, on its energy's gradient, 6 runs (102 atoms): 3,390 to 3,576 s each on 4 vCPUs (AMD EPYC).", "r²SCAN relaxation of the glass in our DFT code, 6 runs (102 atoms): 230 to 546 s each on 16 vCPUs (AMD EPYC, Intel Xeon).", "levels of the glass in our DFT code, once with HSE06 and twice with dielectric-dependent PBE0, 6 runs (102 atoms): 256 to 378 s each on 16 vCPUs (AMD EPYC, Intel Xeon)."]}